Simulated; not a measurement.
{"formula": "Nb9O21(PO4)", "space_group": "I-4", "property": "point defect", "of": {"defect": "F on O's site", "site": ["O", "8g", 0.1753, 0.7799, 0.0175]}, "method": {"name": "HSE06 supercell at one k-point, with the atoms held where r²SCAN left them after a search in PBEsol, and corrected for its size", "program": "VASP 6.6.1, with our DFT code for the band gap and the permittivities, and pydefect 0.10.1 for the correction"}, "notes": ["Only the nearest neighbours are listed, so longer bonds may be left out.", "A shallow level's depth isn't the hybrid's own, since the model takes its mass and permittivity from the study in r²SCAN. In such a compound of Nb, HSE06's gap may be too wide as well as too narrow, and the levels' depths err with it.", "The remaining notes are on the crystal's structure and ground state.", "The gap in r²SCAN is typically 20 to 30% too narrow, by our tests."], "caution": "Some of these results are doubtful; see the notes after them.", "structure": {"cell": {"a": 15.671, "c": 3.823}, "sites": [["Nb", "2a", 0, 0, 0], ["Nb", "8g", 0.1093, 0.2181, -0.0068], ["Nb", "8g", 0.1131, 0.6709, -0.0036], ["P", "2c", 0, 0.5, 0.25], ["O", "2b", 0, 0, 0.5], ["O", "8g", 0.0106, 0.7198, -0.0097], ["O", "8g", 0.0508, 0.4352, 0.469], ["O", "8g", 0.053, 0.116, -0.0023], ["O", "8g", 0.1128, 0.252, 0.4912], ["O", "8g", 0.1554, 0.3553, -0.0095], ["O", "8g", 0.1753, 0.7799, 0.0175]], "relaxed_in": "r²SCAN", "starting_structure": "a measured one from the Crystallography Open Database"}, "values": {"host_band_gap_eV": 3.69, "stable_charges": [1, 0], "transition_levels": [{"charges": "+1/0", "above_valence_band_eV": 3.69, "below_conduction_band_eV": 0.0, "kind": "shallow donor"}]}, "ground_state": {"method": "r²SCAN", "program": "our DFT code", "energy_above_hull_meV_per_atom": 0, "magnetic_order": "none"}, "notes_on_the_results": {"notes": ["By its imaginary polar vibration the perfect crystal would distort at 0 K, and these numbers are for the undistorted form.", "Charges from +1 to −1 were calculated, in a supercell of 105 atoms whose images lie 11.5 Å apart. There, at one mean-value k-point, away from Γ, VASP relaxed twelve defect structures with PBEsol, and then, with r²SCAN, the best at each charge that the defect held. A relaxation stops, often at its first step in the second functional, once it is predicted to gain under 4 meV more in the first or 8 meV in the second, and that gain is counted. One that runs out of steps may have up to 50 meV left. The size correction (after Kumagai and Oba) uses a static permittivity taken as 49 to over 200 by axis. In our DFT code's perturbation theory with r²SCAN a polar vibration is imaginary, at 150i cm⁻¹, so the crystal has no static permittivity of its own, and that vibration is taken as real and very soft. Of three sites it is on the one that is lowest at a charge of +1, by 0.18 and 0.74 eV in PBEsol. Its other charges were started only there, and on another site its levels may differ. Of the seven sites that O has, only three were calculated.", "VASP then ran HSE06 on two of the defect's structures and on the perfect cell, with the atoms held. Those are the states that were stable in r²SCAN or might become so, and the hybrid hasn't tested any other charge. The valence-band top is the perfect cell's highest level, moved by r²SCAN's step from its k-point to the true top, and the gap of 3.7 eV is HSE06's by our DFT code.", "As the Fermi level rises through the gap, the defect's charge goes from +1 to 0. (+1/0) is shallow: no deeper state of its electron was found, and a hydrogen-like model with a calculated band mass of 1.1 free-electron masses binds it by under 0.01 eV. No negative state was found to be stable in the gap.", "Counting from the valence-band top, the study from r²SCAN's energies, in the same gap, has (+1/0) shallow, under 0.01 eV from the conduction-band bottom by a hydrogen-like model.", "At a charge of +1, it has 2 Nb at 2.10 Å, where O had 2 Nb at 1.86 to 1.97 Å.", "In HSE06 some of the charge is in a band at a charge of 0, so that state is left out.", "At a charge of −1 the extra electrons spread widely from each of the search's usual starting structures that settled in PBEsol, whose conduction band lies too low. A DX centre isn't ruled out.", "These further numbers aren't settled. A state at a charge of 0 isn't counted, since some of the charge is in a band. If it is counted, then by HSE06's own states, at +1 and 0, (+1/0) lies 0.24 eV below the conduction-band bottom. The energy of so spread an electron depends on the cell. At its one k-point, the perfect crystal's lowest empty level lies 0.00 eV above the conduction-band bottom, and the electron gains up to 0.09 eV by exchange with itself.", "Another form of this crystal is 1 meV per atom lower, so this one may be unstable to a distortion that this supercell can't hold."], "on_the_method": {"known_error": "Twenty donors' levels were 0.13 eV from measured ones on average, but the eight deeper than 0.1 eV were 0.3 off and the worst 1.2."}}, "run_times": {"this_property": ["Our DFT code, r²SCAN single point (35 atoms, 24 k-points): 21 s on 4 vCPUs (AMD EPYC).", "Our DFT code, HSE06 single point with band energies (35 atoms, 24 k-points, bands at 4 k-points): 5.2 min on 16 vCPUs (AMD EPYC).", "Our DFT code, r²SCAN single point with band energies (35 atoms, 40 k-points, bands at 4 k-points): 15 s on 16 vCPUs (AMD EPYC).", "Our DFT code, r²SCAN DFPT Γ-point phonons, permittivity and Born charges with their ground state (35 atoms, 40 k-points, further k-points of its own for the field's response): 3.6 min on 16 vCPUs (AMD EPYC).", "pydefect, finite-size charge corrections, 13 runs: 2 to 4 s each on 4 vCPUs (AMD EPYC), summing to 42 s.", "Its runs, timed or not, include those on the perfect crystal, and the semilocal search for the defect's structures."]}}